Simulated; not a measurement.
{"fragment": "Ru(CH2CHCHCH2)(CO)3", "formula": "RuC7H6O3", "face": "Ru(0001)", "about": "Part of a network of reactions for the thermal atomic layer deposition of Ru on itself. The slab was cut from the crystal at rev-vdW-DF2's lattice (a = 2.711, c = 4.276 Å), and is 6.4 Å thick, with its lowest 50% of atoms held. In rev-vdW-DF2's tests of this slab with Cl, CO and an adatom, a finer k-mesh than the energies' moved an energy of adsorption by up to 0.01 eV (0.5%), a wider cell (where the site was the same) by 0.01 eV (0.6%), and more held layers by 0.07 eV (3.3%), where the percentages are of those energies' mean size.", "method": "Plane-wave PAW DFT. rev-vdW-DF2 made the structures and vibrations, from starts that learned potentials proposed, and r²SCAN+rVV10, optB88-vdW and RPBE are single points on those structures. optB88-vdW is close kin to rev-vdW-DF2, so their agreement shows little, and RPBE has no dispersion, so it binds large fragments too weakly. A star marks what is adsorbed. Each fragment is alone in its cell on a clean face, where a film that grows is crowded and rough. Energies are electronic, with no zero-point energy unless they say so. The slab is Ru100, with its lowest 50 atoms held, in a cell of 1.59 nm² by 25 Å, with a dipole correction. Its k-mesh is 2×2 shifted for structures and 3×3 shifted for energies, which are extrapolated from a Gaussian smearing of 0.2 eV. Each energy had a search for lower electronic states. rev-vdW-DF2's also tested for a magnet, and the other methods have spin only where it found one. Free molecules and solids were relaxed in rev-vdW-DF2 too, in cells and meshes of their own, and each method has one cutoff for them and the slab. Atoms count as bonded within 1.22 times the sum of their covalent radii plus 0.1 Å, and hollows of different stacking aren't told apart. Wavenumbers are with the slab held still, so by the reduced mass the stretch of a bond to one of its atoms is too low, by up to about half where that atom is much the lighter.", "search": "The learned potential PET-MAD relaxed 112 starts, which were made by bringing the free molecule down onto the face, and as that could put its centre on the slab, 72 more that were docked. It then tried 96 changes to the lowest. Another learned potential relaxed 144 more starts. DFT relaxed 2 of the proposed structures.", "known_errors": ["Against 9 binding energies of H, O and small molecules on Ru, Rh and Ir, derived from measurements, the mean absolute error was 0.33 eV (29% of the mean size) in rev-vdW-DF2, 0.49 (43%) in r²SCAN+rVV10, 0.33 (29%) in optB88-vdW and 0.29 (25%) in RPBE. In rev-vdW-DF2, all of them were too strong. RPBE's error is mostly that of NH₃ and two alkanes, which it binds too weakly or not at all. In rev-vdW-DF2, 7 differences between them of over 0.2 eV (0.61 on average) were 25% off, and 100% had the right sign. So rev-vdW-DF2 missed our pass mark (0.2 eV and 25%, with differences under 50% off and 85% right in sign). Trends between faces are barely tested. No measured case had a halogen, a precursor or a large ligand, or was on Mo or a compound.", "In all 26 whole reactions that were checked against tabulated enthalpies (of metal halides, carbonyls and RuO₄), all four methods put the way from the gaseous precursor to the film too far uphill, by a mean 1.6 to 1.9 eV a molecule (47% to 57% of the mean size). Their spread doesn't show this error, and how it's shared among the steps is unknown.", "A random 75 early fragments were searched again, about three times as hard and from another seed. In rev-vdW-DF2 that found a state over 0.1 eV lower (3% of a mean formation energy) in 6 of them, by at most 0.8 eV. The larger ones among them had had about 50 to 65 starts on PET-MAD, where later ones have 112."], "first_starts_that_became_something_else_on_PET-MAD": {"Ru(CH2CHCHCH2)(CO)2* + CO*": 5}, "adsorption_energy_eV": {"reaction": "Ru(CH2CHCHCH2)(CO)3(g) → Ru(CH2CHCHCH2)(CO)3*", "rev-vdW-DF2": -4.23, "r²SCAN+rVV10": -4.88, "optB88-vdW": -4.0, "RPBE": -1.61, "range": "3.27 eV, 89% of their mean size (0.88 eV without RPBE)", "signs": "agree"}, "formation_energy_eV": {"reaction": "Ru(solid) + 7 CH4(g) + 3 H2O(g) → Ru(CH2CHCHCH2)(CO)3* + 14 H2(g)", "rev-vdW-DF2": 6.03, "r²SCAN+rVV10": 6.65, "optB88-vdW": 5.92, "RPBE": 9.18, "range": "3.26 eV, 47% of their mean size (0.73 eV without RPBE)", "signs": "agree"}, "desorption": {"about": "Whole, by detailed balance with an ideal gas, assuming that every collision sticks with no barrier, on 15 sites a nm². It may react sooner. The adsorbate's atoms vibrate harmonically on a rigid slab, with imaginary modes and those under 50 cm⁻¹ raised to that, which understates the entropy of what is loosely bound.", "°C": [200, 300, 400], "rev-vdW-DF2_zero_point_change_on_adsorbing_eV": -0.14, "free_energy_of_adsorption_at_10_Pa_eV": {"rev-vdW-DF2": [-2.8, -2.49, -2.17], "r²SCAN+rVV10": [-3.46, -3.14, -2.83], "optB88-vdW": [-2.58, -2.26, -1.95], "RPBE": [-0.18, 0.13, 0.45]}, "log10_rate_constant_per_s": {"rev-vdW-DF2": [-26.1, -18.2, -12.6], "r²SCAN+rVV10": [-33.1, -23.9, -17.5], "optB88-vdW": [-23.8, -16.2, -10.9], "RPBE": [1.8, 4.9, 7.0], "range": [34.9, 28.8, 24.5], "range_without_RPBE": [9.3, 7.7, 6.6]}}, "in_rev-vdW-DF2": {"bonded": "Ru to 3 Ru; C to 1 Ru (×3); C to 3 Ru (×2); H to 1 Ru", "bonds_to_the_slab_Å": {"Ru1–Ru(s)": [2.54, 2.69, 2.79], "C7–Ru(s)": [2.21], "C9–Ru(s)": [2.23, 2.33, 2.36], "H10–Ru(s)": [2.0], "C12–Ru(s)": [2.11], "C14–Ru(s)": [1.92], "C16–Ru(s)": [2.03, 2.1, 2.12]}, "own_bonds_Å": {"Ru1–C2": 2.18, "Ru1–C5": 2.35, "C2–C5": 1.41, "C5–C7": 1.45, "C7–C9": 1.46, "C9–H10": 1.15, "Ru1–C12": 1.94, "C12–O13": 1.19, "Ru1–C14": 2.22, "C14–O15": 1.18, "Ru1–O17": 2.21, "C16–O17": 1.25}, "bader_charge_e": -1.12, "bader_charges_e": {"Ru1": 0.63, "C2": -0.12, "C5": -0.06, "C7": -0.09, "C9": -0.29, "C12": 0.7, "O13": -1.11, "C14": 0.72, "O15": -1.09, "C16": 0.38, "O17": -1.08}, "work_function_eV": {"clean": 5.29, "with_it": 5.07}, "d_band_centre_of_the_bonded_atoms_when_clean_eV": -1.46, "largest_move_of_a_slab_atom_Å": 0.17, "wavenumbers_cm-1": "58 71 86 100 150 152 162 175 187 197 211 239 274 290 308 336 342 364 378 390 408 415 443 457 469 482 507 680 748 840 891 911 928 1016 1071 1117 1184 1202 1253 1291 1386 1410 1472 1729 1811 2445 2653 3002 3013 3019 3112", "poses_and_their_eV_above_it_on_the_structures_mesh": [["Ru to 3 Ru; C to 1 Ru (×3); C to 3 Ru (×2); H to 1 Ru", 0.0], ["Ru to 3 Ru; C to 1 Ru (×3); C to 3 Ru (×2)", 0.24]], "structure_Å": "Ru1 0.00 0.00 2.20; C2 -1.18 0.58 3.94; H3 -1.20 -0.32 4.56; H4 -0.74 1.47 4.39; C5 -2.13 0.71 2.91; H6 -2.81 -0.13 2.70; C7 -2.40 1.97 2.25; H8 -1.75 2.79 2.56; C9 -3.69 2.39 1.72; H10 -3.87 3.50 1.95; H11 -4.60 1.82 2.08; C12 0.71 1.81 2.16; O13 1.12 2.67 2.88; C14 2.00 -0.95 2.05; O15 2.46 -1.19 3.11; C16 -1.04 -2.30 1.38; O17 -0.79 -2.03 2.58; Ru(s) 0.35 1.63 0.09; Ru(s) 1.74 -0.75 0.16; Ru(s) -1.04 -0.70 -0.01; Ru(s) -2.39 1.64 0.07; Ru(s) -5.12 1.59 0.02; Ru(s) -3.76 3.99 0.02; Ru(s) -2.41 -3.09 0.10; Ru(s) 0.37 -3.13 0.06"}, "notes_on_the_results": {"doubts": ["It has a ligand that touches its Ru only by another atom than the usual C, which is 2.66 Å away."]}, "run_times": ["a search for a fragment's poses with the learned potential PET-MAD (117 atoms): 2,322 s on 16 vCPUs (AMD EPYC).", "relaxations with a learned potential, and not DFT (117 atoms): 43 s on one shared H100.", "rev-vdW-DF2 relaxation of a slab, 3 runs (100 to 117 atoms): 82 to 680 s each on 16 vCPUs (AMD EPYC).", "rev-vdW-DF2 single point on a slab, with a search for lower electronic states, 2 runs (100 atoms): 47 to 779 s each on 16 vCPUs (AMD EPYC).", "r²SCAN+rVV10 single point on a slab, with a search for lower electronic states, 2 runs (100 to 117 atoms): 266 to 461 s each on 16 vCPUs (AMD EPYC).", "optB88-vdW single point on a slab, with a search for lower electronic states, 2 runs (100 to 117 atoms): 78 to 192 s each on 16 vCPUs (AMD EPYC).", "RPBE single point on a slab, with a search for lower electronic states, 2 runs (100 to 117 atoms): 54 to 123 s each on 16 vCPUs (AMD EPYC).", "a run of the DFT code that needed more memory (117 atoms): 1,008 s on 16 vCPUs (AMD EPYC).", "rev-vdW-DF2 single point on a slab, with a search for lower electronic states (117 atoms): 375 s on 32 vCPUs (AMD EPYC).", "rev-vdW-DF2 force constants of an adsorbate by finite differences in the DFT code, 3 runs (117 atoms): 1,432 to 1,650 s each on 16 vCPUs (AMD EPYC)."]}